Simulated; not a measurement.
{"formula": "KLiCdO2", "space_group": "C2/m", "property": "effective masses", "method": {"name": "r²SCAN without spin–orbit coupling or phonons, as the bare bands' conductivity masses, averaged over each edge's carriers at 300 K", "program": "The DFT code and BoltzTraP2 26.3.1", "known_error": "In our tests against HSE06 with spin–orbit coupling, r²SCAN's mean masses were 8% off for the electrons of 12 semiconductors and 13% off for the holes of nine, which were mostly too light."}, "notes": ["A carrier's mass is the harmonic mean over directions.", "The distance to the next band is the least at one k-point, among the states within 0.1 eV of the edge.", "The remaining notes are on the crystal's structure and ground state.", "The gap of an oxide of Zn, Cd, In or tetravalent Sn in r²SCAN is often half the real one."], "caution": "The crystal's structure or ground state is in some doubt; see the notes after the results.", "values": {"electron_mass_mₑ": 0.42, "electron_masses_by_direction_mₑ": {"at 3° from [10−1]": 0.38, "along b": 0.4, "at 16° from [101]": 0.52}, "electron_density_of_states_mass_mₑ": 0.42, "effective_density_of_conduction_states_at_300_K_per_cm3": 6.8e+18, "conduction_bottom_at": "Γ", "distance_to_the_next_conduction_band_eV": 1.99, "hole_mass_mₑ": 2.4, "hole_masses_by_direction_mₑ": {"along b": 0.95, "at 7° from a": 6.9, "at 7° from the normal to the ab plane": 16}, "hole_density_of_states_mass_mₑ": 3.5, "effective_density_of_valence_states_at_300_K_per_cm3": 1.7e+20, "valence_top_at": "Γ", "distance_to_the_next_valence_band_eV": 0.11}, "structure": {"cell": {"a": 11.584, "b": 3.469, "c": 8.605, "beta": 122.26}, "sites": [["K", "4i", 0.1502, 0, 0.1401], ["Li", "4i", 0.3391, 0, 0.5565], ["Cd", "4i", 0.0585, 0, 0.6978], ["O", "4i", 0.1711, 0, 0.5615], ["O", "4i", 0.4731, 0, 0.1788]], "relaxed_in": "r²SCAN", "starting_structure": "a calculated one, made by putting other elements into a structure from the Materials Project or the Crystallography Open Database and relaxing it with the learned potential PET-OMat"}, "ground_state": {"method": "r²SCAN", "program": "dft", "energy_above_hull_meV_per_atom": 7, "magnetic_order": "none"}, "notes_on_the_results": {"notes": ["The remaining notes are on the crystal's structure and ground state.", "The crystal lies 7 meV per atom above another structure of this formula, one from Alexandria in space group C2/m too but with its atoms arranged differently."]}, "run_times": {"this_property": ["r²SCAN single point with band energies (10 atoms, 81 k-points, bands at 111 k-points): 14 s on 4 vCPUs (Intel Xeon).", "r²SCAN single point with band energies, 4 runs (10 atoms, 81 k-points): from 7 s (bands at 255 k-points) to 11 s (bands at 320 k-points) on 16 vCPUs (Intel Xeon), summing to 35 s.", "BoltzTraP2, band interpolation and Boltzmann transport (10 atoms, 5 bands, 614 irreducible k-points): 8 s on 4 vCPUs (Intel Xeon).", "Together these used 11 vCPU-minutes."]}}